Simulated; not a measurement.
{"formula": "IrAs3", "space_group": "Im-3", "property": "the elastic constants, and the bulk, shear and Young's moduli", "method": {"name": "small strains, starting from the crystal as relaxed in r²SCAN+D3", "program": "our DFT code", "run_in": "r²SCAN+D3", "as_run": ["Our DFT code strained the relaxed crystal, in r²SCAN+D3."], "in_general": "The cell is strained slightly along each independent direction, its atoms are relaxed, and the elastic constants are read from the stresses, in the ground state's own method and magnetic order. The moduli are Hill's means for a dense polycrystal at 0 K. They say how a perfect crystal gives at first, and nothing of when it yields or breaks. Our DFT code, VASP or ABINIT gives the forces and stresses, and our own scripts fit the constants to them. Outside our DFT code they also relax the atoms, and they correct VASP's stress for its cutoff."}, "notes": ["Our DFT code strained the relaxed crystal, in r²SCAN+D3."], "structure": {"cell": {"a": 8.477}, "sites": [["Ir", "8c", 0.25, 0.25, 0.25], ["As", "24g", 0, 0.145, 0.3479]], "relaxed_in": "r²SCAN+D3", "starting_structure": "a measured one from the Crystallography Open Database"}, "values": {"bulk_modulus_in_GPa": 149, "shear_modulus_in_GPa": 99, "Young's_modulus_in_GPa": 244}, "notes_on_the_results": {"notes": ["Elastic constants in GPa (atoms relaxed under strains of about 1%): C₁₁ = 293, C₁₂ = 76.3, C₄₄ = 93.5.", "A polycrystal, by Hill's mean: bulk modulus 149 GPa, shear modulus 99.3 GPa, Young's modulus 244 GPa, Poisson's ratio 0.23."]}, "run_times": {"this_calculation": ["Our DFT code, r²SCAN+D3 relaxation in a fixed cell for the elastic constants, 2 runs (16 atoms, 9×9×9 k-mesh, 4 steps): 2.0 to 2.3 min each on 16 vCPUs (AMD EPYC)."]}}